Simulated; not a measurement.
{"step": "Sc(Me-amd)Cp2* + H* → ScCp2* + HMe-amd*", "abbreviations": {"HMe-amd": "N,N'-dimethylacetamidine, C4H10N2", "Me-amd": "N,N'-dimethylacetamidinate, C4H9N2", "Cp": "cyclopentadienyl, C5H5"}, "face": "ScSi(010)", "about": "Part of a network of reactions for the thermal atomic layer deposition of ScSi on itself. The slab was cut from the crystal at rev-vdW-DF2's lattice (a = 3.975, b = 9.870, c = 3.658 Å), and is 7.6 Å thick, with its lowest 50% of atoms held and Sc and Si outermost. In rev-vdW-DF2 it had the lowest surface energy of 26 endings of 9 low-index faces that aren't polar, each in its smallest cell, at chemical potentials midway between those of the film's equilibria with its two neighbouring solids. In rev-vdW-DF2's tests of this slab with Cl, CO and an adatom, a finer k-mesh than the energies' moved an energy of adsorption by up to 0.01 eV (0.6%), a wider cell (where the site was the same) by 0.007 eV (0.3%), and more held layers by 0.02 eV (1.1%), where the percentages are of those energies' mean size. Its low work function can bring the program's warning of density in the vacuum, but 7.5 Å more vacuum moved the energies of HN(CH₃)₂, CH₃ and Br by at most 0.001 eV (0.1% of their binding).", "method": "Plane-wave PAW DFT in our DFT code. rev-vdW-DF2 made the structures and vibrations, from starts that learned potentials proposed, and r²SCAN+rVV10, optB88-vdW and RPBE are single points on those structures. optB88-vdW is close kin to rev-vdW-DF2, so their agreement shows little, and RPBE has no dispersion, so it binds large fragments too weakly. A star marks what is adsorbed. Each fragment is alone in its cell on a clean face, where a film that grows is crowded and rough. Energies are electronic, with no zero-point energy unless they say so. The slab is Sc44Si44, with its lowest 44 atoms held, in a cell of 1.60 nm² by 27.5 Å, with a dipole correction. Its k-mesh is 2×2 shifted for structures and 2×2 shifted for energies, which are extrapolated from a Gaussian smearing of 0.2 eV. Each energy had a search for lower electronic states. rev-vdW-DF2's also tested for a magnet, and the other methods have spin only where it found one. Reactants and products are each at their lowest found, and apart, from runs that aren't among those timed here. For a metal complex that any cycle doses, a whole silane, H2, O2, O3 and N2O, that is only among the forms in which it lands from the gas.", "search": "The learned potential PET-MAD began 64 scans, and refined the lowest.", "known_errors": ["Against 9 binding energies of H, O and small molecules on Ru, Rh and Ir, derived from measurements, the mean absolute error was 0.33 eV (29% of the mean size) in rev-vdW-DF2, 0.49 (43%) in r²SCAN+rVV10, 0.33 (29%) in optB88-vdW and 0.29 (25%) in RPBE. In rev-vdW-DF2, all of them were too strong. RPBE's error is mostly that of NH₃ and two alkanes, which it binds too weakly or not at all. In rev-vdW-DF2, 7 differences between them of over 0.2 eV (0.61 on average) were 25% off, and 100% had the right sign. So rev-vdW-DF2 missed our pass mark (0.2 eV and 25%, with differences under 50% off and 85% right in sign). Trends between faces are barely tested. No measured case had a halogen, a precursor or a large ligand, or was on Mo or a compound.", "In all 26 whole reactions that were checked against tabulated enthalpies (of metal halides, carbonyls and RuO₄), all four methods put the way from the gaseous precursor to the film too far uphill, by a mean 1.6 to 1.9 eV a molecule (47% to 57% of the mean size). Their spread doesn't show this error, and how it's shared among the steps is unknown.", "A random 162 steps were searched again on PET-MAD alone, about three times as hard and from another seed. In rev-vdW-DF2 its top was over 0.1 eV lower (about 14% of a typical barrier) in 24, and that much higher in 11. Only 10 of the lower ones were converged saddles that lead to the products, and those were at most 0.5 eV lower.", "As a test of the program alone, VASP made r²SCAN+rVV10 single points on the same structures for 1099 steps of smaller fragments without spin. Its barriers differed from our DFT code's by a mean 0.004 eV (0.6% of their mean size), and by at most 0.03."], "outcome": "Its barrier is unknown, which doesn't show that the step is slow. DFT converged no saddle on the lowest proposed path, and gave no sound estimate of its top.", "reaction_energy_eV": {"rev-vdW-DF2": 1.09, "r²SCAN+rVV10": 1.14, "optB88-vdW": 1.23, "RPBE": 0.51, "range": "0.72 eV, 73% of their mean size (0.14 eV without RPBE)", "signs": "agree"}, "notes": ["Whatever has over nine atoms other than H is in a wider cell than the rest. Each energy is taken against its own cell's clean slab."], "doubts": ["Some of these results are doubtful; see the notes after them."], "notes_on_the_results": {"doubts": ["Sc(Me-amd)Cp2* has a ring that lies on the slab, and holds its Sc by only one carbon, so it's well on the way to splitting."]}, "run_times": ["a search for a fragment's poses with the learned potential PET-MAD (124 atoms): 2,016 s on 16 vCPUs (Intel Xeon).", "a search for a step's saddles with the learned potential PET-MAD (125 atoms): 3,553 s on 16 vCPUs (AMD EPYC).", "rev-vdW-DF2 search for a saddle and its ends in our DFT code, with the learned potential PET-MAD choosing the steps (125 atoms): 1,748 s on 16 vCPUs (AMD EPYC).", "rev-vdW-DF2 relaxation of a slab in our DFT code (88 atoms): 95 s on 16 vCPUs (Intel Xeon).", "rev-vdW-DF2 single point on a slab in our DFT code, with a search for lower electronic states, 2 runs (88 atoms): 84 to 279 s each on 16 vCPUs (AMD EPYC, Intel Xeon).", "r²SCAN+rVV10 single point on a slab in our DFT code, with a search for lower electronic states (88 atoms): 126 s on 16 vCPUs (AMD EPYC).", "optB88-vdW single point on a slab in our DFT code, with a search for lower electronic states (88 atoms): 48 s on 16 vCPUs (Intel Xeon).", "RPBE single point on a slab in our DFT code, with a search for lower electronic states (88 atoms): 42 s on 16 vCPUs (AMD EPYC).", "rev-vdW-DF2 relaxation of a held top in our DFT code, with the learned potential PET-MAD choosing the steps (125 atoms): 315 s on 16 vCPUs (Intel Xeon)."]}